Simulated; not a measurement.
{"formula": "Pb3(BO3)2", "space_group": "C2/m", "property": "orbital make-up of the electronic states", "method": {"name": "r²SCAN+rVV10, with Löwdin's projections of the states", "program": "our DFT code", "known_error": "In our tests on 61 crystals, our DFT code and VASP agreed within 0.05 eV on a centre and 1 point on a share nine times in ten, but another choice of orbitals often changes a share by 10 to 60% of itself, and typically moves a centre by 0.1 eV, or by 0.3 for an early metal's d and 0.7 for a metal's p."}, "notes": ["Our DFT code projects the states on free atoms' orbitals, made orthogonal by Löwdin's method, and our own script averages over energy, so counts and shares are approximate.", "A shell's centre is the mean energy of the middle 80% of its filled states, over all its element's atoms, and its marks are the means around their 10% and 90% points. Its count includes its share of the bonds, so a formally empty shell has one too.", "What a shell has below the lowest energy that is counted, as in the 2s bands of N, O and F, is left out, so its count can be short.", "Energies are from the valence-band top, and states are counted down to −12 eV, or −17 for Pb 6s. A shell may have gaps between its marks, so its centre is a mean and needn't be a level. Weight in a distant band can pull a mark far out, and the centre too.", "The shares of the highest filled and the lowest empty state are means over any states that are degenerate with them. Those within 0.3 eV can differ, since a flatter band nearby can outweigh that state.", "The rest of the states lies in shells that aren't named, such as most elements' outer s, or in no orbital, as between the atoms.", "These states are calculated without spin–orbit coupling, which would split Pb 6p.", "The remaining notes are on the crystal's structure and ground state.", "The gap in r²SCAN+rVV10 is typically 20 to 30% too narrow, by our tests.", "With spin–orbit coupling a gap in r²SCAN+rVV10 is usually too narrow, so it needn't be nearer the real one than the gap without."], "structure": {"cell": {"a": 6.275, "b": 5.405, "c": 9.612, "beta": 93.6}, "sites": [["Pb", "2a", 0, 0, 0], ["Pb", "4i", 0.2275, 0, 0.3556], ["B", "4i", 0.3186, 0, 0.7701], ["O", "4i", 0.413, 0, 0.6433], ["O", "8j", 0.2391, 0.2795, 0.1709]], "relaxed_in": "r²SCAN+rVV10", "starting_structure": "a calculated one from the Alexandria database"}, "values": {"filled_shells": {"Pb 6s": {"electrons_per_atom": 1.8, "centre_eV": -5.56, "lower_mark_eV": -7.8, "upper_mark_eV": -0.6}, "Pb 6p": {"electrons_per_atom": 1.0, "centre_eV": -3.21, "lower_mark_eV": -6.1, "upper_mark_eV": -1.0}, "B 2p": {"electrons_per_atom": 1.0, "centre_eV": -4.63, "lower_mark_eV": -6.8, "upper_mark_eV": -3.0}, "O 2p": {"electrons_per_atom": 4.9, "centre_eV": -3.03, "lower_mark_eV": -6.3, "upper_mark_eV": -0.8}}, "shares_within_0.3_eV_of_the_valence_band_top_percent": {"O 2p": 68, "Pb 6s": 24, "Pb 6p": 5, "B 2p": 1, "the rest": 2}, "shares_within_0.3_eV_of_the_conduction_band_bottom_percent": {"Pb 6p": 71, "O 2p": 9, "Pb 6s": 2, "B 2p": 2, "the rest": 15}, "shares_of_the_highest_filled_state_percent": {"O 2p": 69, "Pb 6s": 26, "Pb 6p": 4, "the rest": 1}, "shares_of_the_lowest_empty_state_percent": {"Pb 6p": 73, "O 2p": 8, "Pb 6s": 2, "B 2p": 1, "the rest": 16}}, "ground_state": {"method": "r²SCAN+rVV10", "program": "our DFT code", "energy_above_hull_meV_per_atom": 27, "magnetic_order": "none"}, "run_times": {"this_property": ["Our DFT code, r²SCAN+rVV10 single point with density of states (11 atoms, 108 k-points, 1,176-point k-mesh for the density of states): 23 s on 16 vCPUs (Intel Xeon)."]}}